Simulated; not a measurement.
{"formula": "Cs6SrCl8", "space_group": "R-3", "property": "spin–orbit splittings at the band edges", "method": {"name": "r²SCAN with spin–orbit coupling", "program": "dft", "known_error": "In our tests on 11 semiconductors with no atom heavier than tellurium, r²SCAN's split-off energies were typically 5% under the measured ones (in Carrier and Wei, arXiv:cond-mat/0403409), while its gaps are usually too narrow, and its spin splittings have had only one test against measurement (Sakano et al., arXiv:1205.3005)."}, "notes": ["The bands, and so the gap, were made self-consistent with spin–orbit coupling, with no atom moved.", "The crystal has an inversion, which with time reversal keeps every level twofold, so no band's spins are split.", "Coordinates of k are in the reciprocal axes of the conventional cell.", "The remaining notes are on the crystal's structure and ground state.", "The gap of a halide in r²SCAN+rVV10 is typically 25 to 35% too narrow, by our tests."], "structure": {"cell": {"a": 9.925, "c": 19.985}, "sites": [["Cs", "18f", 0.0171, 0.4102, 0.9167], ["Sr", "3a", 0, 0, 0], ["Cl", "6c", 0, 0, 0.3438], ["Cl", "18f", 0.008, 0.2455, 0.0806]], "relaxed_in": "r²SCAN+rVV10", "starting_structure": "a calculated one from the Alexandria database"}, "values": {"r²SCAN_gap_without_the_coupling_eV": 5.46, "r²SCAN_gap_with_the_coupling_eV": 5.4, "valence_top_at": "zone-boundary point k = (0, 0, 1.5)", "conduction_bottom_at": "Γ", "valence_spin_splitting_meV": 0, "valence_spin_splitting_coefficient_α_eV_Å": 0, "conduction_spin_splitting_meV": 0, "conduction_spin_splitting_coefficient_α_eV_Å": 0}, "ground_state": {"method": "r²SCAN+rVV10", "program": "dft", "energy_above_hull_meV_per_atom": 37, "magnetic_order": "none"}, "notes_on_the_results": {"notes": ["Without the coupling, neither edge is a threefold level that lies clear of the other bands, so no split-off energy is given."]}, "run_times": {"this_property": ["r²SCAN single point, 2 runs (15 atoms): 19 s (3×3×3 k-mesh) and 27 s (80 k-points) on 4 vCPUs (Intel Xeon).", "r²SCAN single point with band energies (15 atoms, 3×3×3 k-mesh, bands at 43 k-points): 18 s on 16 vCPUs (Intel Xeon).", "r²SCAN single point with band energies (15 atoms, 3×3×3 k-mesh, bands at 13 k-points): 25 s on 4 vCPUs (Intel Xeon).", "r²SCAN+SOC single point with band energies (15 atoms, 3×3×3 k-mesh, with a search for the band edges over many further k-points): 19 s on 16 vCPUs (Intel Xeon).", "Together these used 15 vCPU-minutes."]}}